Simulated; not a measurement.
{"formula": "Mo7Cr", "space_group": "R-3m", "property": "Bader charges", "method": {"name": "r²SCAN, with Bader's analysis of the density", "program": "our DFT code", "known_error": "In our tests on over 100 crystals, our DFT code's and VASP's mean charges of an element differed by 0.01 e in the median, and by about 0.3 e at most, in perchlorates, where our DFT code's match a calculation with all the electrons."}, "notes": ["Sites are numbered by element in the order of the structure's list, and are given only where an element's atoms differ by 0.05 e or more.", "A Bader charge is not an oxidation state: in a salt it's usually smaller, and in an alloy it also counts how the atoms share the space.", "Our own script averages the atoms' charges, and gives any maximum of the density on a bond between two like atoms of a non-metal or metalloid to those atoms.", "Electrons between the atoms, as in an electride, count as an atom's unless the density has a maximum there.", "The remaining notes are on the crystal's structure and ground state.", "r²SCAN puts the magnetic metals Cr, Fe and Co too low in energy beside many of their compounds, so one that has been made can seem unstable, most of all where that element is among its competing phases.", "r²SCAN can give a metal moments that are too large, or that the real one lacks, and can choose the wrong order."], "values": {"mean_charges_e": {"Mo": -0.04, "Cr": 0.3}, "charges_of_unlike_sites_e": {"Mo1": -0.01, "Mo2": -0.07, "Mo3": -0.02}, "mean_basin_volumes_Å3": {"Mo": 15.7, "Cr": 12.2}}, "structure": {"cell": {"a": 8.844, "c": 10.837}, "sites": [["Mo", "6c", 0, 0, 0.125], ["Mo", "18h", 0.1665, 0.8335, 0.4582], ["Mo", "18h", 0.1661, 0.8339, 0.7083], ["Cr", "6c", 0, 0, 0.3764]], "relaxed_in": "r²SCAN", "starting_structure": "a calculated one from the Alexandria database"}, "ground_state": {"method": "r²SCAN", "program": "our DFT code", "energy_above_hull_meV_per_atom": 63, "magnetic_order": "antiferromagnetic"}, "run_times": {"this_property": ["Our DFT code, r²SCAN single point with Bader charges (16 atoms, 500 k-points, spin-polarised): 1.7 min on 16 vCPUs (AMD EPYC)."]}}